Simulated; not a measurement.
{"formula": "Ti3Si", "space_group": "Pm-3m", "property": "optical response and colour of a metal", "method": {"name": "r²SCAN", "program": "dft", "known_error": "In our tests on 21 metals, its reflectance near 633 nm missed the measured one by 4 percentage points in the median, but by 19 to 28 in copper, TiN and AuAl₂, and in an earlier test by 38 in VN."}, "notes": ["The spectrum is that of independent particles, without local fields or spin–orbit coupling. The free electrons' damping isn't calculated, but taken as 0.1 eV. The transitions between bands are smeared by 0.1 eV, and their lifetimes, which would smooth peaks and dips, are left out.", "A reflectance is a flat surface's at normal incidence, and the colour is that of its mirror reflection in daylight. They and ε are means over polarisations. The film is free-standing and has that mean ε, and the sunlight is AM1.5G. The sphere is far smaller than the wavelength, and a value for a range is a mean over photon energy. The dip is the lowest clear local minimum from 390 to 750 nm, and its place is only rough.", "The lowest plasmon is taken as the first energy at which ε₁ rises through zero with an ε₂ under 2, or under 5 if that zero is sharp. The strongest peak of energy loss can lie far higher. Over 8 eV ε₁ often grazes zero, so the plasmon can be many eV wide, and another zero could have counted. Its energy hasn't been tested against measurement."], "values": {"unscreened_plasma_energy_of_free_electrons_eV": 3.64, "lowest_plasmon_eV": 17.31, "interband_onset_eV": null, "reflectance_percent": {"450 nm": 52, "550 nm": 55, "633 nm": 50, "650 nm": 49}, "permittivity_at_633_nm": {"ε1": 1.3, "ε2": 17}, "dip_in_reflectance": {"wavelength_nm": 650, "reflectance_percent": 49}, "interband_ε2": {"0.5 eV": 80, "0.75 eV": 68, "1 eV": 49, "1.25 eV": 42, "1.5 eV": 24, "2 eV": 18, "3 eV": 13, "5 eV": 12}, "colour_CIELAB": {"L*": 79, "a*": -5, "b*": 1, "C*": 5}, "sunlight_absorbed_by_an_opaque_piece_percent": 38, "daylight_through_a_10_nm_film_percent": 22, "absorption_of_a_small_sphere_in_water_um2_per_um3": {"400 to 700 nm": 16, "700 to 1350 nm": 4.6}, "mean_interband_ε2_from_800_to_2500_nm": 52}, "structure": {"cell": {"a": 3.96}, "sites": [["Ti", "3c", 0, 0.5, 0.5], ["Si", "1a", 0, 0, 0]], "relaxed_in": "r²SCAN", "starting_structure": "a calculated one from the Open Quantum Materials Database"}, "ground_state": {"method": "r²SCAN", "program": "dft", "energy_above_hull_meV_per_atom": 97, "magnetic_order": "none"}, "notes_on_the_results": {"notes": ["The mean ε₁ first rises through zero at 1.90 eV, but with an ε₂ of 15 that is too damped to count as a plasmon. The lowest zero that is sharp, or has little loss, is the plasmon at 17.31 eV.", "Up to 8 eV, the mean ε₂ of the transitions between bands has local peaks of 20 at 2.3 eV, 12 at 4.9 eV, 11 at 6.2 eV and 7.8 at 7.0 eV. It is already over 1 at 0.3 eV, the lowest energy that is looked at, so no onset is given. A clear window, in which it stays under 1 just above the plasmon, is looked for only where the plasmon lies under 5 eV.", "Between 0.5 and 5 eV, a small sphere of it in water absorbs with its most prominent peak at 1.83 eV, where its cross-section for each volume is 14 μm² per μm³ and ε is −2.9 + 14i. By 5 eV that cross-section has risen further, to 43. The sphere's plasmon needs ε₁ near −3.5 and a small ε₂.", "The remaining notes are on the crystal's structure and ground state.", "Another structure of this formula, one from the Materials Project in space group P4_2/n, lies 89 meV per atom below the crystal."]}, "run_times": {"this_property": ["r²SCAN single point with independent-particle optics (4 atoms, 11×11×11 k-mesh, 57 bands, k·p interpolation between the k-points): 26 s on 4 vCPUs (Intel Xeon)."]}}